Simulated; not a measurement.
{"material": "amorphous Zr₅₆Hf₃₇La₇ oxynitride with 35% N", "family": "amorphous high-κ oxides", "design": {"base": "Zr", "second": "Hf", "second_percent": 37, "third": "La", "third_percent": 7, "fourth": null, "fourth_percent": 0, "nitrogen": 35}, "nominal_atomic_percent": {"Hf": 13.85, "La": 2.62, "N": 21.9, "O": 40.68, "Zr": 20.96}, "method": "One cell of this glass, which learned potentials quenched from the melt and DFT then relaxed. One cell's values scatter about the glass's. Springs kept the hot anions from pairing. So fast a quench leaves more disorder than a real glass has, and the composition may really crystallise or unmix. VASP then calculated the cells in r²SCAN+rVV10 at one k-point, without spin. A cell counts as relaxed if no force is over 0.15 eV/Å. A learned potential proposes how the ions follow a strain or a field, and directions in which it slides are pinned. That can leave one cell's modulus a fifth too high. The moduli are Voigt's averages, an upper bound. Neighbours are counted within 1.32 times the cation's usual distance to its three nearest anions, and their means are over the cations. The mean bond length averages each kind of bond's median. The formation energy is from the elements' crystals and molecules, whose runs had their own cutoff and k-meshes, with no correction. The electrons' responses are plain r²SCAN's. The spectrum is of independent electrons on a finer mesh, with the empty bands raised by HSE06's shift. Tauc's line is fitted where α is 30,000 to 200,000 per cm, and no gap is given where it ends well below the cells' lowest transitions. The index is at 633 nm, from ε∞ in a finite field, with that spectrum's dispersion.", "check_against_measurements": {"summary": "Against measurements on dense films and bulk glasses of oxides and oxynitrides, this method's mean error, and its root-mean-square error in a change, were: density 1% low and 5% (45 cases); Young's modulus 18% low and 21% (29 cases); index 1% high and 3% (34 cases); dielectric constant κ 3% low and 37% (76 cases); Tauc gap 13% low and 23% (31 cases, and 1 with no value). Over amorphous materials of all sorts, they were 1% high and 2% for 50 bond lengths, and 1% high and 13% for 53 coordination numbers. No formation energy or thermal conductivity was compared.", "properties": {"density": {"bar": "met", "least_change_taken_as_resolved": "12%"}, "Young's modulus": {"bar": "missed, with an error in a change of 21% (23% among films), against a bar of 11% and 64% for predicting no change", "least_change_taken_as_resolved": "26%"}, "refractive index": {"bar": "missed, with an error in a change of 4.1% among films, against a bar of 3.5% and 19% for predicting no change", "least_change_taken_as_resolved": "7%"}, "dielectric constant κ": {"bar": "missed, with an error in a change of 37% (45% among films), against a bar of 15% and 90% for predicting no change", "least_change_taken_as_resolved": "57%"}, "Tauc gap": {"bar": "missed, with an error in a change of 23%, against a bar of 9% and 39% for predicting no change", "least_change_taken_as_resolved": "26%"}, "mean bond length": {"bar": "missed, with an error in a change of 2.7% among films, against a bar of 2% and 22% for predicting no change", "least_change_taken_as_resolved": "4%"}, "mean coordination number": {"bar": "missed, with an error in a change of 13% (15% among films), against a bar of 10% and 69% for predicting no change", "least_change_taken_as_resolved": "17%"}}}, "known_limit": "In the comparison with measurements, five of nine films with much La or Zr had a calculated κ of 1.6 to 1.8 times the measured one, though two of LaLuO₃ had a third too little. So a rise in κ that comes from adding either may not be real.", "atoms_in_the_cell": {"Hf": 13, "La": 3, "N": 21, "O": 39, "Zr": 20}, "density_g_per_cm3": 6.803, "youngs_modulus_gpa": 124.358, "mean_coordination": 5.75, "mean_bond_length_angstrom": 2.151, "formation_energy_ev_per_atom": -2.924, "static_dielectric_constant": 24.533, "refractive_index": 2.358, "tauc_gap_ev": 3.496, "bulk_modulus_gpa": 127.461, "shear_modulus_gpa": 46.493, "electronic_dielectric_constant": 5.248, "hse06_gap_between_levels_at_gamma_ev": 3.641, "failures": [], "structure_from_the_learned_potential": {"cubic_cell_side_angstrom": 11.028, "positions_angstrom": {"Hf": [[10.785, 6.678, 8.841], [7.032, 10.046, 1.909], [5.27, 6.842, 6.367], [8.626, 10.286, 4.71], [7.362, 8.091, 9.778], [0.481, 3.624, 10.185], [6.687, 1.628, 4.829], [2.268, 7.504, 6.418], [5.176, 1.222, 10.459], [8.274, 7.305, 6.254], [0.979, 2.838, 2.36], [5.148, 2.789, 7.327], [3.54, 4.364, 0.959]], "La": [[4.027, 9.285, 8.96], [10.781, 9.986, 7.842], [8.216, 4.167, 7.637]], "N": [[1.471, 4.219, 0.851], [8.724, 0.097, 0.859], [3.942, 6.357, 7.77], [4.22, 6.774, 4.528], [1.012, 7.616, 4.781], [0.565, 4.951, 3.396], [1.782, 2.225, 9.469], [6.356, 10.664, 5.714], [9.029, 6.491, 4.426], [6.88, 5.597, 5.916], [10.583, 7.903, 1.926], [2.655, 6.504, 2.132], [9.638, 6.302, 7.219], [5.106, 9.245, 2.663], [7.572, 0.447, 3.305], [1.169, 7.898, 8.035], [6.965, 2.154, 6.867], [7.881, 8.467, 0.735], [7.435, 5.93, 9.877], [3.553, 10.832, 10.913], [0.762, 4.921, 8.611]], "O": [[1.89, 5.472, 6.05], [6.698, 7.768, 7.525], [10.053, 3.858, 5.883], [6.589, 6.442, 2.916], [1.441, 2.318, 4.39], [5.776, 0.389, 1.135], [9.549, 8.413, 9.567], [3.071, 3.059, 6.815], [8.975, 0.442, 8.327], [8.009, 2.868, 0.612], [10.566, 10.317, 4.181], [5.338, 7.751, 10.099], [3.435, 4.78, 9.943], [7.008, 1.45, 9.595], [3.256, 3.762, 3.065], [10.444, 5.7, 10.804], [10.82, 2.13, 0.601], [8.774, 5.322, 1.941], [5.796, 4.213, 8.446], [4.587, 2.805, 0.347], [3.405, 0.549, 5.896], [4.712, 0.933, 3.653], [0.54, 1.054, 6.8], [3.958, 8.796, 6.429], [7.892, 8.872, 3.497], [5.129, 3.043, 5.241], [4.542, 1.15, 8.397], [10.261, 2.219, 3.239], [9.477, 3.383, 9.582], [7.553, 3.109, 3.646], [5.003, 5.738, 0.832], [8.871, 9.259, 6.445], [10.711, 10.928, 10.051], [2.269, 1.375, 1.769], [6.393, 9.922, 9.125], [2.002, 10.572, 8.722], [2.676, 10.004, 3.506], [8.861, 1.131, 5.481], [0.792, 10.116, 1.238]], "Zr": [[10.616, 2.063, 5.312], [7.125, 0.228, 7.717], [10.804, 5.773, 5.199], [2.602, 4.731, 8.022], [7.495, 5.107, 4.047], [2.612, 5.537, 3.979], [9.004, 1.352, 10.218], [8.603, 1.827, 2.224], [0.65, 6.037, 1.657], [8.642, 7.335, 2.372], [8.58, 4.764, 0.038], [3.421, 2.165, 4.618], [5.242, 5.78, 9.747], [3.849, 10.868, 1.939], [9.986, 9.499, 0.412], [4.75, 7.224, 2.529], [4.546, 10.102, 4.918], [1.541, 0.547, 10.862], [2.312, 1.25, 7.76], [0.842, 9.131, 3.285]]}}, "structure_relaxed_by_dft": {"cubic_cell_side_angstrom": 11.018, "positions_angstrom": {"Hf": [[10.767, 6.693, 8.842], [7.015, 10.024, 1.913], [5.274, 6.846, 6.379], [8.615, 10.275, 4.709], [7.349, 8.09, 9.768], [0.481, 3.641, 10.173], [6.647, 1.609, 4.788], [2.265, 7.494, 6.451], [5.199, 1.21, 10.431], [8.264, 7.306, 6.256], [0.982, 2.833, 2.36], [5.14, 2.793, 7.306], [3.54, 4.33, 0.964]], "La": [[4.005, 9.265, 8.982], [10.756, 9.991, 7.826], [8.23, 4.126, 7.617]], "N": [[1.456, 4.229, 0.861], [8.712, 0.095, 0.849], [3.924, 6.332, 7.753], [4.232, 6.792, 4.531], [1.046, 7.6, 4.782], [0.587, 4.937, 3.403], [1.797, 2.27, 9.434], [6.348, 10.621, 5.682], [9.022, 6.485, 4.445], [6.892, 5.593, 5.939], [10.589, 7.919, 1.932], [2.657, 6.507, 2.14], [9.632, 6.3, 7.211], [5.104, 9.236, 2.664], [7.58, 0.431, 3.294], [1.157, 7.929, 8.057], [6.938, 2.127, 6.833], [7.898, 8.462, 0.741], [7.436, 5.933, 9.855], [3.564, 10.829, 10.888], [0.746, 4.933, 8.591]], "O": [[1.881, 5.465, 6.053], [6.685, 7.767, 7.558], [10.01, 3.829, 5.841], [6.595, 6.418, 2.909], [1.432, 2.324, 4.383], [5.771, 0.389, 1.137], [9.517, 8.412, 9.544], [3.068, 3.043, 6.782], [8.984, 0.483, 8.304], [8.0, 2.866, 0.601], [10.578, 10.323, 4.244], [5.324, 7.739, 10.12], [3.406, 4.802, 9.949], [7.015, 1.458, 9.558], [3.262, 3.765, 3.057], [10.423, 5.717, 10.782], [10.861, 2.117, 0.575], [8.803, 5.303, 1.965], [5.791, 4.2, 8.445], [4.606, 2.801, 0.32], [3.394, 0.536, 5.88], [4.73, 0.917, 3.658], [0.539, 1.038, 6.787], [3.927, 8.792, 6.46], [7.89, 8.852, 3.502], [5.116, 3.041, 5.225], [4.53, 1.162, 8.383], [10.252, 2.212, 3.216], [9.468, 3.39, 9.579], [7.528, 3.088, 3.625], [5.0, 5.705, 0.84], [8.809, 9.282, 6.479], [10.688, 10.916, 10.041], [2.302, 1.399, 1.766], [6.37, 9.932, 9.136], [1.979, 10.596, 8.757], [2.678, 10.011, 3.507], [8.819, 1.129, 5.481], [0.811, 10.112, 1.223]], "Zr": [[10.597, 2.02, 5.286], [7.133, 0.198, 7.678], [10.793, 5.746, 5.203], [2.58, 4.679, 8.026], [7.493, 5.084, 4.052], [2.619, 5.55, 3.993], [8.994, 1.357, 10.193], [8.587, 1.816, 2.209], [0.66, 6.031, 1.667], [8.647, 7.323, 2.372], [8.564, 4.767, 0.049], [3.414, 2.155, 4.587], [5.234, 5.766, 9.746], [3.847, 10.865, 1.92], [9.978, 9.494, 0.404], [4.758, 7.211, 2.513], [4.521, 10.059, 4.9], [1.534, 0.565, 10.827], [2.32, 1.24, 7.729], [0.849, 9.136, 3.304]]}}, "run_times": ["melt and quench on the learned potential PET-MAD-S 1.6 (with VASP's single points, to correct its pressure), 6 runs (96 to 99 atoms): 3,620 to 8,509 s each on 4 vCPUs (AMD EPYC, Intel Xeon).", "r²SCAN+rVV10 relaxation in VASP, 6 runs (96 to 99 atoms): 301 to 4,783 s each on 16 vCPUs (AMD EPYC, Intel Xeon).", "r²SCAN response to a field in VASP, 4 runs (96 to 99 atoms): 1,646 to 3,943 s each on 16 vCPUs (AMD EPYC, Intel Xeon).", "r²SCAN+rVV10 force constants in VASP, 4 runs (96 to 99 atoms): 591 to 990 s each on 16 vCPUs (AMD EPYC, Intel Xeon).", "r²SCAN+rVV10 elastic constants in VASP, 6 runs (96 to 99 atoms): 1,003 to 2,867 s each on 16 vCPUs (AMD EPYC, Intel Xeon).", "HSE06 levels in VASP, 4 runs (96 to 99 atoms): 222 to 506 s each on 16 vCPUs (AMD EPYC, Intel Xeon).", "r²SCAN optical spectrum in VASP, 4 runs (96 to 99 atoms): 1,164 to 1,830 s each on 16 vCPUs (AMD EPYC, Intel Xeon)."]}